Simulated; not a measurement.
{"material": "Fm-3m Ni(100) on I4/m Nb₄N₅(001)", "family": "joints between two conductors", "design": {"substrate": "Nb4N5", "film": "Ni", "fit": 1}, "method": "One abrupt interface between two stoichiometric slabs in vacuum, at 0 K, with the film strained to the substrate. Each crystal was relaxed beforehand in r²SCAN+rVV10 in VASP. The learned potential PET-MAD ranked its faces and endings, and with D3 chose the arrangement, and but for a ferromagnet set the film's thinning and inner displacements and each slab's far face, which DFT holds as they are. r²SCAN+rVV10 in our DFT code (PAW, 480 eV, dipole correction) relaxed up to 6 Å on each side of the interface, and the same atoms of each slab alone, for up to three pairs of endings. The values are those of the pair with the highest work of separation less what its two cuts cost in the potential.", "check_against_measurements": {"summary": "The works were compared with published values for 30 pairs. The 6 pairs of solid elements, whose values rest on estimated surface energies, were 0.27 J/m² off (root mean square), but the 24 of a metal on a carbide, nitride or boride, mostly measured as liquid drops and then raised by 28% (the median by which the solid metals' calculated surface energies exceed their liquids' measured surface tensions), were 1.3 J/m² too high on average, and their differences hardly beat predicting none (1.15 against 1.26 J/m²). The work functions of 41 faces, nearly all of elements, were 0.31 eV off, and 0.11 eV too low on average. Works between other compounds, and the distance, are unchecked. About a fifth of the library was added after this comparison: most of its magnets, ordered alloys and semimetals, every crystal of over 24 atoms, and those with Pr, Nd or a noble gas.", "properties": {"work of separation": {"bar": "missed, with an error in a change of 1.18 J/m², against a bar of 0.45 and 1.44 for predicting no change", "least_change_taken_as_resolved": "1.45 J/m²"}, "contact potential": {"bar": "missed, with an error in a change of 0.41 eV, against a bar of 0.30 and 0.82 for predicting no change", "least_change_taken_as_resolved": "0.45 eV"}}}, "warnings": ["Nothing tests whether the two crystals would react, or whether this interface could be grown. Other faces, endings or oxygen contents can give very different values."], "substrate": {"formula": "Nb4N5", "space_group": "I4/m", "lattice_lengths_A": [6.866, 6.866, 4.275], "face": "(001)", "cells_in_the_ending": 1, "outer_planes_before_relaxing": "Nb₄N₅, Nb₄N₅ at 2.1 Å", "bare_work_function_eV": 3.08}, "film": {"formula": "Ni", "space_group": "Fm-3m", "lattice_lengths_A": [3.469, 3.469, 3.469], "face": "(100)", "cells_in_the_ending": 1, "outer_planes_before_relaxing": "Ni, Ni at 1.7 Å", "bare_work_function_eV": 5.11}, "fit": "8 cells of Ni(100) on 1 of Nb₄N₅(001), with [010] along [100], in 47.1 Å² and 110 atoms; the film is strained by −1.0% and −1.0% in the plane and +1.1% along its normal", "values": {"work_of_separation_J_per_m2": 2.82, "shortest_distance_across_A": 1.93, "contact_potential_eV": 2.03}, "standard_errors": {}, "definitions": {"work_of_separation_J_per_m2": "The energy to part the interface into two relaxed slabs, with the film still strained.", "shortest_distance_across_A": "The shortest distance between an atom of the substrate and one of the film.", "contact_potential_eV": "The film's work function less the substrate's, on the bare faces that join."}, "search": ["the learned potential PET-MAD, with D3's dispersion, relaxed 32 placings, and has a work of separation of 2.70 J/m² for this one", "Nb₄N₅ ends, before relaxing and in one cell of its face, in Nb₄N₅, Nb₄N₅ at 2.1 Å", "in the search, ferromagnetic Ni kept its bulk's structure throughout"], "other_endings": [], "bonding": "shortest distance across 1.93 Å (Ni–N, the film's atom first); contacts within 1.17 times their covalent radii and 0.7 Å of both atoms' shortest: Ni–N 10.6 per nm² at 1.93–2.10 Å, Ni–Nb 14.9 per nm² at 2.41–2.96 Å", "structure": {"cell_A": [[6.866, 0.0, 0.0], [0.0, 6.866, 0.0], [0.0, 0.0, 38.4]], "symbols": "Nb Nb Nb Nb N N N N N Nb Nb Nb Nb N N N N N Nb Nb Nb Nb N N N N N Nb Nb Nb Nb N N N N N Nb Nb Nb Nb N N N N N Nb Nb Nb Nb N N N N N Ni Ni Ni Ni Ni Ni Ni Ni Ni Ni Ni Ni Ni Ni Ni Ni Ni Ni Ni Ni Ni Ni Ni Ni Ni Ni Ni Ni Ni Ni Ni Ni Ni Ni Ni Ni Ni Ni Ni Ni Ni Ni Ni Ni Ni Ni Ni Ni Ni Ni Ni Ni Ni Ni Ni Ni", "substrate_atoms": 54, "positions_from_the_learned_potential_A": [[1.38, 4.21, 7.8], [5.49, 2.65, 7.8], [2.66, 1.38, 7.79], [4.21, 5.48, 7.8], [3.43, 3.43, 7.47], [6.18, 4.71, 7.6], [0.69, 2.15, 7.6], [2.16, 6.18, 7.6], [4.71, 0.68, 7.61], [4.92, 0.68, 9.79], [1.95, 6.19, 9.78], [6.19, 4.92, 9.78], [0.68, 1.94, 9.78], [0.0, 6.86, 9.81], [2.78, 1.38, 9.76], [4.08, 5.48, 9.76], [5.48, 2.78, 9.76], [1.38, 4.08, 9.76], [1.48, 4.15, 11.92], [5.39, 2.71, 11.91], [2.71, 1.47, 11.91], [4.15, 5.39, 11.91], [3.43, 3.43, 11.93], [6.21, 4.75, 11.93], [0.65, 2.12, 11.93], [2.11, 6.22, 11.93], [4.75, 0.64, 11.93], [4.92, 0.72, 14.05], [1.95, 6.14, 14.05], [6.16, 4.91, 14.07], [0.71, 1.95, 14.06], [0.0, 6.86, 14.05], [2.78, 1.31, 14.01], [4.09, 5.56, 14.02], [5.54, 2.8, 14.04], [1.34, 4.07, 14.03], [1.47, 4.15, 16.12], [5.4, 2.73, 16.14], [2.76, 1.51, 16.14], [4.12, 5.36, 16.16], [3.44, 3.44, 16.13], [6.2, 4.76, 16.24], [0.67, 2.1, 16.22], [2.1, 6.22, 16.19], [4.77, 0.65, 16.18], [4.9, 0.67, 18.26], [1.94, 6.2, 18.28], [6.03, 4.71, 18.38], [0.87, 2.21, 18.33], [6.85, 6.86, 18.6], [2.78, 1.34, 18.22], [4.09, 5.52, 18.27], [5.62, 2.7, 18.37], [1.29, 4.18, 18.36], [4.35, 0.97, 30.93], [4.35, 6.12, 29.18], [4.35, 0.97, 27.43], [4.35, 6.12, 25.67], [4.35, 0.97, 23.92], [4.35, 6.12, 22.16], [4.35, 0.97, 20.41], [0.92, 0.97, 30.93], [0.92, 6.12, 29.18], [0.92, 0.97, 27.43], [0.92, 6.12, 25.67], [0.92, 0.97, 23.92], [0.92, 6.12, 22.16], [0.92, 0.97, 20.41], [2.63, 6.12, 30.93], [2.63, 4.4, 29.18], [2.63, 6.12, 27.43], [2.63, 4.4, 25.67], [2.63, 6.12, 23.92], [2.63, 4.4, 22.16], [2.63, 6.12, 20.41], [4.35, 4.4, 30.93], [4.35, 2.69, 29.18], [4.35, 4.4, 27.43], [4.35, 2.69, 25.67], [4.35, 4.4, 23.92], [4.35, 2.69, 22.16], [4.35, 4.4, 20.41], [6.07, 6.12, 30.93], [6.07, 4.4, 29.18], [6.07, 6.12, 27.43], [6.07, 4.4, 25.67], [6.07, 6.12, 23.92], [6.07, 4.4, 22.16], [6.07, 6.12, 20.41], [0.92, 4.4, 30.93], [0.92, 2.69, 29.18], [0.92, 4.4, 27.43], [0.92, 2.69, 25.67], [0.92, 4.4, 23.92], [0.92, 2.69, 22.16], [0.92, 4.4, 20.41], [2.63, 2.69, 30.93], [2.63, 0.97, 29.18], [2.63, 2.69, 27.43], [2.63, 0.97, 25.67], [2.63, 2.69, 23.92], [2.63, 0.97, 22.16], [2.63, 2.69, 20.41], [6.07, 2.69, 30.93], [6.07, 0.97, 29.18], [6.07, 2.69, 27.43], [6.07, 0.97, 25.67], [6.07, 2.69, 23.92], [6.07, 0.97, 22.16], [6.07, 2.69, 20.41]], "relaxed_positions_A": [[1.38, 4.21, 7.8], [5.49, 2.65, 7.8], [2.66, 1.38, 7.79], [4.21, 5.48, 7.8], [3.43, 3.43, 7.47], [6.18, 4.71, 7.6], [0.69, 2.15, 7.6], [2.16, 6.18, 7.6], [4.71, 0.68, 7.61], [4.92, 0.68, 9.79], [1.95, 6.19, 9.78], [6.19, 4.92, 9.78], [0.68, 1.94, 9.78], [0.0, 6.86, 9.81], [2.78, 1.38, 9.76], [4.08, 5.48, 9.76], [5.48, 2.78, 9.76], [1.38, 4.08, 9.76], [1.48, 4.15, 11.92], [5.39, 2.71, 11.91], [2.71, 1.47, 11.91], [4.15, 5.39, 11.91], [3.43, 3.43, 11.93], [6.21, 4.75, 11.93], [0.65, 2.12, 11.93], [2.11, 6.22, 11.93], [4.75, 0.64, 11.93], [4.89, 0.73, 14.13], [1.97, 6.14, 14.13], [6.13, 4.93, 14.11], [0.73, 1.94, 14.11], [-0.0, 6.87, 14.09], [2.79, 1.33, 14.02], [4.07, 5.53, 14.02], [5.55, 2.79, 14.03], [1.31, 4.07, 14.03], [1.5, 4.16, 16.18], [5.37, 2.71, 16.18], [2.72, 1.48, 16.17], [4.14, 5.38, 16.18], [3.43, 3.43, 16.16], [6.21, 4.76, 16.22], [0.65, 2.1, 16.23], [2.09, 6.24, 16.27], [4.77, 0.63, 16.26], [4.84, 0.71, 18.36], [1.97, 6.18, 18.39], [6.11, 4.79, 18.31], [0.77, 2.07, 18.33], [6.82, 6.85, 18.49], [2.81, 1.44, 18.33], [4.06, 5.45, 18.33], [5.56, 2.74, 18.32], [1.32, 4.13, 18.32], [4.35, 0.97, 30.95], [4.35, 6.12, 29.2], [4.35, 0.97, 27.44], [4.35, 6.12, 25.69], [4.35, 0.98, 23.93], [4.41, 6.04, 22.25], [4.38, 0.87, 20.74], [0.92, 0.97, 30.95], [0.92, 6.12, 29.2], [0.92, 0.97, 27.44], [0.92, 6.12, 25.69], [0.91, 0.97, 23.95], [0.89, 6.08, 22.24], [0.92, 1.01, 20.57], [2.64, 6.12, 30.95], [2.64, 4.4, 29.2], [2.64, 6.12, 27.44], [2.64, 4.4, 25.69], [2.64, 6.1, 23.93], [2.64, 4.34, 22.14], [2.59, 6.19, 20.72], [4.35, 4.4, 30.95], [4.35, 2.68, 29.2], [4.35, 4.4, 27.44], [4.35, 2.68, 25.69], [4.36, 4.38, 23.93], [4.34, 2.75, 22.14], [4.19, 4.63, 20.14], [6.07, 6.12, 30.95], [6.07, 4.4, 29.2], [6.07, 6.12, 27.44], [6.07, 4.4, 25.69], [6.08, 6.1, 23.95], [6.08, 4.38, 22.07], [6.18, 6.18, 20.38], [0.92, 4.4, 30.95], [0.92, 2.68, 29.2], [0.92, 4.4, 27.44], [0.92, 2.68, 25.69], [0.91, 4.39, 23.93], [0.9, 2.73, 22.15], [1.09, 4.26, 20.23], [2.64, 2.68, 30.95], [2.64, 0.97, 29.2], [2.64, 2.68, 27.44], [2.64, 0.97, 25.69], [2.63, 2.71, 23.94], [2.61, 1.03, 22.27], [2.83, 2.44, 20.08], [6.07, 2.68, 30.95], [6.07, 0.97, 29.2], [6.07, 2.68, 27.44], [6.07, 0.97, 25.69], [6.07, 2.7, 23.93], [6.09, 1.0, 22.24], [5.86, 2.73, 20.23]], "largest_force_eV_per_A": 0.055}, "run_times": ["structure search with the learned potential PET-MAD and D3 (110 atoms): 128 s on 16 vCPUs (AMD EPYC).", "r²SCAN+rVV10 relaxation of a slab in our DFT code, 3 runs (54 to 110 atoms): 46 to 1,919 s each on 16 vCPUs (AMD EPYC, Intel Xeon).", "r²SCAN+rVV10 single point of a slab in our DFT code (110 atoms): 411 s on 60 vCPUs (AMD EPYC).", "r²SCAN+rVV10 single point of a slab in our DFT code, 2 runs (54 to 56 atoms): 123 to 551 s each on 16 vCPUs (AMD EPYC)."]}